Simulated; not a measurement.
{"series": "Single impacts of O on bare W(110), along the normal, aimed at point 1 of an evenly scattered sequence", "what_changes": "the impact's energy", "about": "These values are gathered from the members' own records, and the series may have further members that aren't given here. A pair of members is compared in the methods that have both. The methods disagree on it if two put it in opposite orders, each by more than any stated margin, and it's otherwise too close to tell if one is within that margin. Signs are counted likewise. A percentage is null where the mean size is within the margin. Agreement between methods doesn't show that they're right.", "quantities": [{"quantity": "the share of its energy that the projectile takes away, in %", "methods_and_checks": ["Each value is from one trajectory of a neutral atom into a slab at rest, by Born–Oppenheimer dynamics in VASP in the functional that is named. It hasn't been checked against measurements. The periodic cells are small, which can change what leaves and the damage. Such cells were tested against much larger ones with Ar, on a learned potential. Where either cell lost an atom off its top, both lost as many in about 70%. The counts of broken bonds differed by 28% of their mean. Bonds are judged by distance."], "members": [{"member": "5 eV", "note": "Nothing else leaves within 225 fs. No bond is left broken or new. Its own record lists a doubt."}, {"member": "25 eV", "note": "In r²SCAN: The O is reflected, and keeps 17.68 eV (70.7% of its energy). Nothing else leaves within 147 fs. No bond is left broken or new. Its own record lists a doubt.", "r²SCAN": 70.7, "PBEsol": 69.6, "RPBE": 70.9}]}, {"quantity": "the projectile's greatest depth beneath the host's highest atom, in Å", "methods_and_checks": ["Each value is from one trajectory of a neutral atom into a slab at rest, by Born–Oppenheimer dynamics in VASP in the functional that is named. It hasn't been checked against measurements."], "members": [{"member": "5 eV", "note": "Its own record lists a doubt.", "r²SCAN": -1.01}, {"member": "25 eV", "note": "Its own record lists a doubt.", "r²SCAN": -0.51, "PBEsol": -0.49, "RPBE": -0.52}]}, {"quantity": "the greatest kinetic energy of any of the slab's atoms, in eV", "methods_and_checks": ["Each value is from one trajectory of a neutral atom into a slab at rest, by Born–Oppenheimer dynamics in VASP in the functional that is named. It hasn't been checked against measurements."], "members": [{"member": "5 eV", "note": "Its own record lists a doubt.", "r²SCAN": 1.19}, {"member": "25 eV", "note": "Its own record lists a doubt.", "r²SCAN": 3.4, "PBEsol": 3.46, "RPBE": 3.47}]}, {"quantity": "the potential energy at the step with the greatest force on the projectile, in eV", "methods_and_checks": ["Single points in VASP on structures from one r²SCAN trajectory for each member, counted from the slab at rest and the projectile far away. All the methods share those structures, and what an impact leaves is partly chance, so their agreement doesn't make a jump between members a trend. No such energy has been checked against a measurement."], "members": [{"member": "5 eV", "note": "Its own record lists a doubt.", "r²SCAN": 1.12, "r²SCAN+rVV10": 1.02, "PBEsol": 0.47, "RPBE": 1.83}, {"member": "25 eV", "note": "Its own record lists a doubt.", "r²SCAN": 10.39, "r²SCAN+rVV10": 10.28, "PBEsol": 9.67, "RPBE": 11.3}], "agreement": {"margin": 0.2, "all methods": {"on_each_member's_sign": {"agree": 2, "disagree": 0}, "on_each_pair's_order": {"agree": 1, "disagree": 0}}, "r²SCAN+rVV10 against r²SCAN": {"on_each_member's_sign": {"agree": 2, "disagree": 0}, "on_each_pair's_order": {"agree": 1, "disagree": 0}, "mean_difference": -0.105, "mean_absolute_difference_as_percent_of_the_mean_size": 1.8, "mean_absolute_difference_in_changes_between_members_as_percent_of_their_mean_size": 0.1}, "PBEsol against r²SCAN": {"on_each_member's_sign": {"agree": 2, "disagree": 0}, "on_each_pair's_order": {"agree": 1, "disagree": 0}, "mean_difference": -0.685, "mean_absolute_difference_as_percent_of_the_mean_size": 11.9, "mean_absolute_difference_in_changes_between_members_as_percent_of_their_mean_size": 0.8}, "RPBE against r²SCAN": {"on_each_member's_sign": {"agree": 2, "disagree": 0}, "on_each_pair's_order": {"agree": 1, "disagree": 0}, "mean_difference": 0.81, "mean_absolute_difference_as_percent_of_the_mean_size": 14.1, "mean_absolute_difference_in_changes_between_members_as_percent_of_their_mean_size": 2.2}}}]}